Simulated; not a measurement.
{"reaction": "Sn(tBu)(NMe2)3 + NH3 → Sn(tBu)(NH2)(NMe2)2 + HNMe2", "what": "Exchange of NMe2 in (tert-butyl)tris(dimethylamido)tin with NH3, in the gas", "ligands": {"tBu": "tert-butyl", "NMe2": "dimethylamido", "NH2": "amido"}, "about": "Each species is calculated as one uncharged molecule in vacuum, in its lowest form found, whatever its form in a real solid, liquid or vapour. Molecules are chosen to fill series, and some have never been made.", "series": ["Exchange of NMe2 in Sn(NMe2)3Z with NH3, in the gas", "Exchange of NMe2 in Sn(tBu)(NMe2)3 with a co-reactant, in the gas"], "method": {"program": "The DFT code, in Gaussian basis sets, with all electrons and scalar relativity (X2C).", "structures": "Shapes, conformers and spins were searched with the learned potential OrbMol-v2. The lowest few of each spin were then relaxed in PBE0-D3(BJ), which also gave the harmonic vibrations. That used x2c-TZVPPall on C and H, and the energies' basis on other atoms.", "energies": "Single points on those structures, each with a search for lower electronic states, in x2c-TZVPPall (quadruple zeta from K on) with added diffuse functions, and with no counterpoise correction. Open shells are unrestricted, and so is a singlet where that lowers it. Each species has the spin that is lowest in ωB97M-V, which is the main method. ωB97M(2) is a double hybrid.", "CCSD(T)": "On restricted Hartree–Fock orbitals, in x2c-TZVPPall, plus MP2's change on going to x2c-QZVPPall with added diffuse functions. Hf to Hg instead have cc-pwCVTZ-PP and cc-pwCVQZ-PP, with core potentials. The valence is correlated, with any shells just under it, and the rest is frozen. It isn't extrapolated to a complete basis.", "thermal_terms": "An ideal gas at 1 bar, of rigid rotors with PBE0-D3(BJ)'s unscaled harmonic vibrations. The entropy of modes under about 100 cm⁻¹ is damped by Grimme's formula. Only one conformer counts, so entropies and free energies of floppy molecules are rough. All the methods share these terms, and the spin–orbit shift.", "charges_and_bond_orders": "Intrinsic charges and spin populations come from the DFT code's own form of intrinsic atomic orbitals, and bond orders are Wiberg–Mayer indices in similar orbitals.", "spin_orbit_coupling": "Its shift is that of self-consistent two-component PBE0, in a triple-zeta basis with spin–orbit core potentials on heavy atoms. A light degenerate radical has its first-order lowering instead, and a free F, Cl or Br atom has its hydride's shift plus that lowering (an atom's from the DFT code's built-in PBE atom)."}, "check_against_measurements": "This reaction counts as unchecked, as the check had too few cases like it. On 30 measured exchange enthalpies (nearly all the mean, per ligand, of replacing all of a centre's halides, methyls or hydrides with HF or water), ωB97M-V is off by a mean of 5 kJ/mol (11%), and passes the marks that were set beforehand.", "check_of_the_search": "Of 139 random reactions that were searched again, with 2.5 times the effort and other random starts, 0 of 263 species and 2 of 32 saddles came out over 4 kJ/mol lower. The largest fall in a barrier was 41 kJ/mol (13%). The reaction enthalpies moved by a mean of 0.1 kJ/mol (0.04%). That leaves out 1 whose repeat hadn't ended.", "products_less_reactants": {"enthalpy_at_298_K_kJ_per_mol": {"ωB97M-V": -1.0, "PBE0-D3(BJ)": -1.2, "r²SCAN-D4": -2.4, "ωB97M(2)": -0.6, "CCSD(T)": 0.4}, "agreement": "The 5 values leave its sign open, as at least one is within 4 kJ/mol of zero. They span 3 kJ/mol.", "its_parts_kJ_per_mol": {"ωB97M-V electronic energy": -2.3, "spin–orbit shift": 0.0, "PBE0-D3(BJ) zero-point energy": 4.6, "heating to 298 K": -3.3}, "PBE0-D3(BJ)_entropy_at_298_K_J_per_mol_K": 34, "ωB97M-V_Gibbs_energy_at_1_bar_kJ_per_mol": {"298 K": -11, "500 K": -20, "700 K": -28}, "D3(BJ)_dispersion's_part_of_PBE0's_value_kJ_per_mol": 12.3}, "barrier": {"path": "One step, in the reactant's spin, in which one molecule of the co-reactant binds to the centre, and passes a hydrogen to the leaving ligand's donor atom. No other mechanism was searched, and one may be faster. Any complex of the two reactants isn't calculated here. Where a Lewis acid meets a base such as NH3 or H2O, the barrier from their complex can be higher by 100 kJ/mol or more.", "search": "It's the lowest found in 40 tries with the learned potential OrbMol-v2, refined in PBE0-D3(BJ). Only the potential's own saddle, which lies close by, was followed downhill to both sides.", "check_against_measurements": "This kind of step is unchecked, as the check had no such case. A check on 9 measured activation energies (of β-hydride elimination from alkyls of B, Al and Ga, and of the decay of SiH4, Si2H6 and GeH4) missed its marks, as only 5 gave a saddle in PBE0. With ωB97M-V added for such saddles, 9 of the same cases give one, and ωB97M-V is off by a mean of 10 kJ/mol (6.3%), and most on Si2H6, whose saddle lies under its products. Its changes between like molecules are 83% off, and too few are clear for a verdict.", "from_the_separate_reactants_to_the_saddle_without_tunnelling": {"enthalpy_at_298_K_kJ_per_mol": {"ωB97M-V": 43.1, "PBE0-D3(BJ)": 33.9, "r²SCAN-D4": 25.3, "ωB97M(2)": 45.0, "CCSD(T)": 44.5}, "agreement": "The 5 values agree on its sign. They span 20 kJ/mol, or 46% of ωB97M-V's.", "its_parts_kJ_per_mol": {"ωB97M-V electronic energy": 49.6, "spin–orbit shift": 0.1, "PBE0-D3(BJ) zero-point energy": -0.4, "heating to 298 K": -6.3}, "PBE0-D3(BJ)_entropy_at_298_K_J_per_mol_K": -169, "ωB97M-V_Gibbs_energy_at_1_bar_kJ_per_mol": {"298 K": 93, "500 K": 126, "700 K": 157}, "D3(BJ)_dispersion's_part_of_PBE0's_value_kJ_per_mol": -18.5}, "saddle_in_PBE0-D3(BJ)": {"imaginary_wavenumber_cm⁻¹": 1139, "breaking": [{"bond": "N–H", "length_Å": 1.328, "order": 0.42}, {"bond": "Sn–N", "length_Å": 2.228, "order": 0.49}], "forming": [{"bond": "N–H", "length_Å": 1.248, "order": 0.45}, {"bond": "Sn–N", "length_Å": 2.335, "order": 0.38}], "moving_hydrogen's_intrinsic_charge_e": 0.29, "centre's_intrinsic_charge_e": 1.36, "atoms_Å": "Sn 0.000 0.000 0.000; C -2.334 -1.955 0.162; C -1.887 -0.692 0.881; C -1.642 -0.988 2.352; C -2.949 0.389 0.742; H -1.612 -2.766 0.278; H -3.288 -2.303 0.581; H -2.484 -1.786 -0.906; H -1.287 -0.109 2.894; H -2.576 -1.318 2.825; H -0.905 -1.781 2.491; H -3.897 0.033 1.166; H -3.142 0.649 -0.301; H -2.678 1.302 1.277; C 0.949 -2.335 -1.711; N 1.324 -1.354 -0.733; C 2.743 -1.122 -0.702; H 1.264 -2.063 -2.734; H -0.131 -2.486 -1.729; H 1.413 -3.307 -1.489; H 2.987 -0.337 0.014; H 3.138 -0.821 -1.688; H 3.289 -2.030 -0.407; C 1.049 1.728 2.336; N 1.230 0.515 1.596; C 1.786 -0.524 2.421; H 0.634 2.516 1.708; H 2.008 2.100 2.730; H 0.379 1.616 3.209; H 2.802 -0.260 2.756; H 1.857 -1.463 1.869; H 1.194 -0.714 3.333; C -0.725 3.116 -0.542; N 0.174 2.034 -0.891; C 1.533 2.485 -1.114; H -1.749 2.744 -0.472; H -0.702 3.894 -1.315; H -0.474 3.592 0.411; H 2.011 2.827 -0.191; H 2.136 1.668 -1.514; H 1.550 3.310 -1.837; N -0.911 0.210 -2.140; H -0.341 1.362 -1.807; H -0.479 -0.349 -2.863; H -1.909 0.210 -2.308"}}, "rates": {"method": "Transition-state theory for this one path, with no tunnelling or recrossing, for a free precursor molecule in 100 Pa of the co-reactant. It's capped where the step or its reverse would outrun the collisions of hard spheres 5 Å across. Where the two bind by over about 90 kJ/mol, most of the precursor can be held as their complex, and reacts more slowly than this. It's the forward rate alone, in the high-pressure limit, so a small molecule at a reactor's pressure can be far slower, and a surface far faster. The rates aren't checked against measurements, and an error of 10 kJ/mol changes one 8-fold at 300 °C. The methods share their entropies, whose error can be tenfold too, and isn't in the spread.", "200 °C": {"log10_of_the_rate_per_s": {"ωB97M-V": -3.4, "PBE0-D3(BJ)": -2.4, "r²SCAN-D4": -1.5, "ωB97M(2)": -3.6, "CCSD(T)": -3.6}, "spread_across_methods_in_powers_of_ten": 2.2, "in_ωB97M-V": {"set_by": "the saddle", "ΔH_kJ_per_mol": 44, "log10_of_the_prefactor_of_exp(−ΔH/RT)_per_s": 1.4}}, "300 °C": {"log10_of_the_rate_per_s": {"ωB97M-V": -2.4, "PBE0-D3(BJ)": -1.6, "r²SCAN-D4": -0.8, "ωB97M(2)": -2.6, "CCSD(T)": -2.6}, "spread_across_methods_in_powers_of_ten": 1.8, "in_ωB97M-V": {"set_by": "the saddle", "ΔH_kJ_per_mol": 45, "log10_of_the_prefactor_of_exp(−ΔH/RT)_per_s": 1.6}}, "400 °C": {"log10_of_the_rate_per_s": {"ωB97M-V": -1.7, "PBE0-D3(BJ)": -1.0, "r²SCAN-D4": -0.3, "ωB97M(2)": -1.9, "CCSD(T)": -1.8}, "spread_across_methods_in_powers_of_ten": 1.5, "in_ωB97M-V": {"set_by": "the saddle", "ΔH_kJ_per_mol": 46, "log10_of_the_prefactor_of_exp(−ΔH/RT)_per_s": 1.8}}}, "species": [{"species": "Sn(tBu)(NMe2)3", "name": "(tert-butyl)tris(dimethylamido)tin", "formula": "C10H27N3Sn", "spin": "singlet", "starts_relaxed": {"by the learned potential": 32, "by DFT, until clearly higher": 2}, "in_PBE0-D3(BJ)": {"bonds_to_the_centre": [{"ligand": "tBu", "count": 1, "distances_Å": {"Sn–C": 2.178}, "bond_order": 0.78, "relaxed_force_constant_N_per_m": 182, "ligand's_intrinsic_charge_e": -0.2}, {"ligand": "NMe2", "count": 2, "distances_Å": {"Sn–N": 2.035}, "bond_order": 0.77, "relaxed_force_constant_N_per_m": 243, "ligand's_intrinsic_charge_e": -0.38}, {"ligand": "NMe2", "count": 1, "distances_Å": {"Sn–N": 2.024}, "bond_order": 0.79, "relaxed_force_constant_N_per_m": 266, "ligand's_intrinsic_charge_e": -0.39}], "angles_degrees": {"C–Sn–N": [113, 114], "N–Sn–N": [100, 116]}, "centre's_charge_e": {"intrinsic": 1.35, "Bader": 1.98}, "dipole_moment_D": 1.41, "highest_filled_level_eV": -5.6, "orbital_gap_eV": 5.29, "zero_point_energy_kJ_per_mol": 959.7, "entropy_at_298_K_J_per_mol_K": 632, "strongest_harmonic_infrared_bands_[cm⁻¹,km/mol]": [[989, 299], [2941, 470], [2954, 244], [3000, 269], [3011, 161]], "atoms_Å": "Sn 0.000 0.000 0.000; C -2.534 0.317 1.558; C -1.971 -0.716 0.589; C -2.930 -0.913 -0.576; C -1.752 -2.038 1.314; H -2.691 1.288 1.083; H -3.503 -0.026 1.942; H -1.877 0.470 2.418; H -2.570 -1.653 -1.293; H -3.895 -1.272 -0.195; H -3.123 0.013 -1.121; H -2.710 -2.415 1.694; H -1.080 -1.928 2.169; H -1.333 -2.805 0.658; C 0.398 -2.195 -2.071; N 1.044 -1.366 -1.088; C 2.398 -1.033 -1.457; H 0.301 -1.717 -3.060; H -0.603 -2.484 -1.743; H 0.967 -3.123 -2.220; H 2.864 -0.418 -0.684; H 2.468 -0.487 -2.412; H 3.001 -1.945 -1.562; C 1.147 1.386 2.424; N 1.281 0.255 1.546; C 1.906 -0.880 2.170; H 0.654 2.214 1.910; H 2.133 1.740 2.757; H 0.567 1.159 3.335; H 2.929 -0.634 2.491; H 1.970 -1.715 1.471; H 1.368 -1.229 3.068; C -1.109 2.354 -1.578; N -0.040 1.900 -0.729; C 1.222 2.517 -1.057; H -2.063 1.918 -1.275; H -0.958 2.119 -2.645; H -1.217 3.445 -1.505; H 1.155 3.607 -0.940; H 2.007 2.160 -0.387; H 1.545 2.322 -2.092"}}, {"species": "NH3", "name": "ammonia", "formula": "H3N", "smiles": "N", "spin": "singlet"}, {"species": "Sn(tBu)(NH2)(NMe2)2", "name": "amido(tert-butyl)bis(dimethylamido)tin", "formula": "C8H23N3Sn", "spin": "singlet", "starts_relaxed": {"by the learned potential": 32, "by DFT, until clearly higher": 2}, "in_PBE0-D3(BJ)": {"bonds_to_the_centre": [{"ligand": "tBu", "count": 1, "distances_Å": {"Sn–C": 2.174}, "bond_order": 0.77, "relaxed_force_constant_N_per_m": 186, "ligand's_intrinsic_charge_e": -0.22}, {"ligand": "NH2", "count": 1, "distances_Å": {"Sn–N": 2.041}, "bond_order": 0.82, "relaxed_force_constant_N_per_m": 242, "ligand's_intrinsic_charge_e": -0.39}, {"ligand": "NMe2", "count": 1, "distances_Å": {"Sn–N": 2.035}, "bond_order": 0.77, "relaxed_force_constant_N_per_m": 246, "ligand's_intrinsic_charge_e": -0.39}, {"ligand": "NMe2", "count": 1, "distances_Å": {"Sn–N": 2.022}, "bond_order": 0.8, "relaxed_force_constant_N_per_m": 269, "ligand's_intrinsic_charge_e": -0.38}], "angles_degrees": {"C–Sn–N": [108, 112, 116], "N–Sn–N": [101, 117]}, "centre's_charge_e": {"intrinsic": 1.37, "Bader": 1.98}, "dipole_moment_D": 1.37, "highest_filled_level_eV": -5.68, "orbital_gap_eV": 5.24, "zero_point_energy_kJ_per_mol": 811.9, "entropy_at_298_K_J_per_mol_K": 588, "strongest_harmonic_infrared_bands_[cm⁻¹,km/mol]": [[529, 153], [987, 160], [2941, 478], [3001, 284], [3010, 151]], "atoms_Å": "Sn 0.000 0.000 0.000; C 2.946 -0.150 0.441; C 1.729 0.154 1.308; C 1.825 1.570 1.858; C 1.638 -0.857 2.442; H 3.047 0.561 -0.382; H 3.859 -0.085 1.047; H 2.903 -1.154 0.013; H 0.964 1.838 2.474; H 2.722 1.665 2.483; H 1.904 2.312 1.059; H 0.781 -0.677 3.094; H 1.571 -1.883 2.070; H 2.540 -0.798 3.065; N -0.209 -1.952 -0.561; H -1.029 -2.114 -1.132; H -0.250 -2.601 0.213; C -1.965 0.785 2.160; N -1.638 0.934 0.766; C -2.815 0.999 -0.066; H -1.062 0.761 2.774; H -2.543 -0.128 2.381; H -2.568 1.635 2.505; H -2.536 1.102 -1.116; H -3.426 1.872 0.204; H -3.464 0.112 0.029; C 0.121 2.358 -1.854; N 0.150 0.919 -1.795; C 0.939 0.328 -2.845; H 1.125 2.813 -1.798; H -0.328 2.697 -2.797; H -0.479 2.765 -1.037; H 1.981 0.689 -2.857; H 0.962 -0.758 -2.743; H 0.509 0.563 -3.828"}}, {"species": "HNMe2", "name": "dimethylamine", "formula": "C2H7N", "smiles": "CNC", "spin": "singlet"}], "run_times": ["search over shapes, conformers and spins, with the learned potential OrbMol-v2, 4 runs (4 to 41 atoms): 11 to 533 s each on 4 vCPUs (AMD EPYC).", "PBE0-D3(BJ) relaxations and vibrations, in the DFT code, 2 runs (35 to 41 atoms): 455 to 694 s each on 16 vCPUs (AMD EPYC).", "single points in four functionals, with PBE0's charges and bond orders, in the DFT code, 3 runs (35 to 45 atoms): 198 to 422 s each on 16 vCPUs (AMD EPYC).", "PBE0-D3(BJ) relaxations and vibrations, in the DFT code, 2 runs (4 to 10 atoms): 7 to 17 s each on 4 vCPUs (AMD EPYC).", "single points in four functionals, with PBE0's charges and bond orders, in the DFT code, 2 runs (4 to 10 atoms): 15 to 28 s each on 4 vCPUs (AMD EPYC).", "PBE0 single points without and with spin–orbit coupling, in the DFT code, 3 runs (35 to 45 atoms): 32 to 37 s each on 16 vCPUs (AMD EPYC).", "CCSD(T) in a triple-zeta basis, and MP2 in a quadruple-zeta one, in the DFT code, 3 runs (35 to 45 atoms): 59 to 189 s each on one H200.", "PBE0 single points without and with spin–orbit coupling, in the DFT code, 2 runs (4 to 10 atoms): 3 to 4 s each on 4 vCPUs (AMD EPYC).", "CCSD(T) in a triple-zeta basis, and MP2 in a quadruple-zeta one, in the DFT code (4 atoms): 3 s on 4 vCPUs (AMD EPYC).", "CCSD(T) in a triple-zeta basis, and MP2 in a quadruple-zeta one, in the DFT code (10 atoms): 11 s on 8 vCPUs (AMD EPYC).", "search for the saddle point, with the learned potential OrbMol-v2 (45 atoms): 2,000 s on 4 vCPUs (AMD EPYC).", "PBE0-D3(BJ) saddle search and vibrations, in the DFT code (45 atoms): 616 s on 16 vCPUs (AMD EPYC)."]}